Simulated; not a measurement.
{"formula": "Ag3RuO3F3", "space_group": "R3", "property": "plasma frequency and Fermi velocity", "method": {"name": "r²SCAN", "program": "The DFT code and BoltzTraP2 26.3.1", "known_error": "In our tests on 28 metals, its plasma frequencies missed the measured ones by 13% in the median and were mostly too high, most of all in the magnets Fe and FeSn, at 1.7 and 2.6 times the measured."}, "notes": ["BoltzTraP2 interpolated the bands from 736 irreducible k-points. The sums over the Fermi surface are at 300 K, without spin–orbit coupling. The plasma frequency is Drude's, unscreened. All electrons are taken to have one mean free path λ, which isn't calculated. Correlations that make electrons heavier are left out.", "These are the figures of the magnetic order that is given, and can change much with that order.", "The remaining notes are on the crystal's structure and ground state.", "Without a U, r²SCAN can turn an insulating oxide or halide with moments into a metal.", "r²SCAN can give a metal moments that are too large, or that the real one lacks, and can choose the wrong order."], "caution": "The crystal's structure or ground state is in some doubt; see the notes after the results.", "structure": {"cell": {"a": 5.857, "c": 13.473}, "sites": [["Ag", "3a", 0, 0, 0], ["Ag", "3a", 0, 0, 0.2274], ["Ag", "3a", 0, 0, 0.5001], ["Ru", "3a", 0, 0, 0.7648], ["O", "9b", 0.0203, 0.2797, 0.8286], ["F", "9b", 0.086, 0.7075, 0.3338]], "relaxed_in": "r²SCAN", "starting_structure": "a calculated one from the Open Quantum Materials Database"}, "values": {"plasma_frequency_eV": 0.82, "rms_fermi_velocity_1e5_m_per_s": 0.99, "resistivity_times_mean_free_path_1e-16_ohm_m2": 78.0, "lowest_plasma_frequency_eV": 0.66, "highest_plasma_frequency_eV": 0.89, "resistivity_times_mean_free_path_along_best_axis_1e-16_ohm_m2": 68.7, "resistivity_times_mean_free_path_along_worst_axis_1e-16_ohm_m2": 107, "spin_polarisation_of_current_percent": 100}, "ground_state": {"method": "r²SCAN", "program": "dft", "energy_above_hull_meV_per_atom": 17, "magnetic_order": "ferromagnetic"}, "notes_on_the_results": {"notes": ["The plasma frequency is 0.89 eV in the ab plane and 0.66 along c, with a root mean square of 0.82.", "The resistivity times λ is 68.7 × 10⁻¹⁶ Ω m² in the ab plane and 107 along c, with a harmonic mean of 78.0.", "The mean plasma frequency is 0.82 eV for the majority spin and 0.00 eV for the minority spin, which add in squares. In these sums the two spins have 0.35 and 0.00 states per eV and atom. With one relaxation time, the current's spin polarisation is 100%, in favour of the majority spin.", "The remaining notes are on the crystal's structure and ground state.", "The Ru ions lie on a symmetry axis and, by a rough count from the net moment, may have their d level partly filled. Uniform strains that split it led to no clearly lower state, but no run started from a Jahn–Teller distortion that alternates from ion to ion. So r²SCAN could have missed a gap that needs such a distortion, or an order of the orbitals or charges.", "The ground state leaves out spin–orbit coupling, which is strong on Ru, and can change or remove the moments, and with them the order and any gap."]}, "run_times": {"this_property": ["r²SCAN single point with band energies, 6 runs (10 atoms, 784 k-points, spin-polarised): from 38 s to 68 s (both of those: bands at 368 k-points) on 16 vCPUs (AMD EPYC), summing to 4.7 min.", "BoltzTraP2, band interpolation and Boltzmann transport, 3 runs (10 atoms, 3 bands): from 3 s (112 irreducible k-points) to 5 s (736 irreducible k-points) on 4 vCPUs (AMD EPYC), summing to 11 s.", "Together these used 76 vCPU-minutes."]}}